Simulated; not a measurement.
{"formula": "Ni3Cu2Ge2", "space_group": "R-3m", "property": "plasma frequency and Fermi velocity", "method": {"name": "r²SCAN", "program": "The DFT code and BoltzTraP2 26.3.1", "known_error": "In our tests on 28 metals, its plasma frequencies missed the measured ones by 13% in the median and were mostly too high, most of all in the magnets Fe and FeSn, at 1.7 and 2.6 times the measured."}, "notes": ["BoltzTraP2 interpolated the bands from 663 irreducible k-points. The sums over the Fermi surface are at 300 K, without spin–orbit coupling. The plasma frequency is Drude's, unscreened. All electrons are taken to have one mean free path λ, which isn't calculated. Correlations that make electrons heavier are left out."], "values": {"plasma_frequency_eV": 5.53, "rms_fermi_velocity_1e5_m_per_s": 5.65, "resistivity_times_mean_free_path_1e-16_ohm_m2": 9.79, "lowest_plasma_frequency_eV": 4.0, "highest_plasma_frequency_eV": 6.15, "resistivity_times_mean_free_path_along_best_axis_1e-16_ohm_m2": 8.38, "resistivity_times_mean_free_path_along_worst_axis_1e-16_ohm_m2": 14.7}, "structure": {"cell": {"a": 3.966, "c": 18.643}, "sites": [["Ni", "3a", 0, 0, 0], ["Ni", "6c", 0, 0, 0.2709], ["Cu", "6c", 0, 0, 0.1352], ["Ge", "6c", 0, 0, 0.4041]], "relaxed_in": "r²SCAN", "starting_structure": "a calculated one from the Alexandria database"}, "ground_state": {"method": "r²SCAN", "program": "dft", "energy_above_hull_meV_per_atom": 64, "magnetic_order": "none"}, "notes_on_the_results": {"notes": ["The plasma frequency is 6.15 eV in the ab plane and 4.00 along c, with a root mean square of 5.53. On their own k-mesh, these sums have 0.44 states per eV and atom at the Fermi level.", "The resistivity times λ is 8.38 × 10⁻¹⁶ Ω m² in the ab plane and 14.7 along c, with a harmonic mean of 9.79."]}, "run_times": {"this_property": ["r²SCAN single point with band energies, 4 runs (7 atoms, 500 k-points): from 10 s (bands at 98 k-points) to 27 s (bands at 320 k-points) on 4 vCPUs (AMD EPYC), summing to 66 s.", "r²SCAN single point with band energies (7 atoms, 500 k-points, bands at 663 k-points): 17 s on 16 vCPUs (Intel Xeon).", "BoltzTraP2, band interpolation and Boltzmann transport, 3 runs (7 atoms, 5 bands): from 8 s (98 irreducible k-points) to 11 s (266 irreducible k-points) on 4 vCPUs (AMD EPYC), summing to 28 s.", "Together these used 11 vCPU-minutes."]}}